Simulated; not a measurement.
{"formula": "C7H5NO5Sr", "space_group": "P-1", "property": "effective masses", "method": {"name": "r²SCAN+rVV10 without spin–orbit coupling or phonons, as the bare bands' conductivity masses, averaged over each edge's carriers at 300 K", "program": "The DFT code and BoltzTraP2 26.3.1"}, "notes": ["A carrier's mass is the harmonic mean over directions.", "The distance to the next band is the least at one k-point, among the states within 0.1 eV of the edge.", "A density-of-states mass gives the effective density of states at 300 K, and can lie under the conductivity mass where a band isn't parabolic.", "Coordinates of k are in the reciprocal axes of the conventional cell.", "The remaining notes are on the crystal's structure and ground state.", "The gap in r²SCAN+rVV10 is typically 20 to 30% too narrow, by our tests."], "caution": "Some of these results are doubtful; see the notes after them.", "values": {"electron_mass_mₑ": 11, "electron_masses_by_direction_mₑ": {"at 4° from b": 5.5, "at 8° from the normal to the bc plane": 16, "at 4° from the normal to the ab plane": 36}, "electron_density_of_states_mass_mₑ": 9.8, "effective_density_of_conduction_states_at_300_K_per_cm3": 7.7e+20, "conduction_bottom_at": "zone-boundary point k = (0, 0.5, −0.5)", "distance_to_the_next_conduction_band_eV": 0.08, "hole_mass_mₑ": 8.4, "hole_masses_by_direction_mₑ": {"at 4° from [1−11]": 5.3, "at 27° from the normal to the ac plane": 8.2, "at 25° from [10−1]": 20}, "hole_density_of_states_mass_mₑ": 8.9, "effective_density_of_valence_states_at_300_K_per_cm3": 6.7e+20, "valence_top_at": "near k = (0.3, 0.16, 0.14)", "distance_to_the_next_valence_band_eV": 0.0}, "structure": {"cell": {"a": 6.377, "b": 6.771, "c": 9.953, "alpha": 94.79, "beta": 92.14, "gamma": 118.1}, "sites": [["Sr", "2i", 0.1872, 0.3731, 0.1173], ["C", "2i", 0.0859, 0.8248, 0.1953], ["C", "2i", 0.1693, 0.8041, 0.3348], ["C", "2i", 0.1934, 0.9584, 0.4428], ["C", "2i", 0.2449, 0.925, 0.5726], ["C", "2i", 0.2754, 0.6069, 0.474], ["C", "2i", 0.2863, 0.7446, 0.5895], ["C", "2i", 0.35, 0.7045, 0.7279], ["O", "2i", 0.0493, 0.9884, 0.181], ["O", "2i", 0.0533, 0.6724, 0.1026], ["O", "2i", 0.298, 0.7976, 0.8282], ["O", "2i", 0.4577, 0.2565, 0.9651], ["O", "2i", 0.4516, 0.586, 0.735], ["N", "2i", 0.213, 0.6311, 0.3497], ["H", "2i", 0.1687, 0.1004, 0.4225], ["H", "2i", 0.2548, 0.0372, 0.6598], ["H", "2i", 0.3155, 0.4697, 0.4838], ["H", "2i", 0.377, 0.1166, 0.9048], ["H", "2i", 0.4472, 0.7714, 0.9645]], "relaxed_in": "r²SCAN+rVV10", "starting_structure": "a measured one from the Crystallography Open Database"}, "ground_state": {"method": "r²SCAN+rVV10", "program": "dft", "energy_above_hull_meV_per_atom": 161, "magnetic_order": "none"}, "notes_on_the_results": {"notes": ["HSE06 puts the valence top at zone-boundary point k = (0.5, 0, −0.5), so the holes' masses may differ from these."], "on_the_method": {"known_error": "We have no test on bands as narrow as its electrons' and holes', whose masses depend strongly on the functional, and whose real carriers often hop as small polarons."}}, "run_times": {"this_property": ["r²SCAN+rVV10 single point with band energies, 6 runs (38 atoms, 32 k-points): from 10 s (bands at 32 k-points) to 48 s (bands at 320 k-points) on 16 vCPUs (AMD EPYC), summing to 2.3 min.", "BoltzTraP2, band interpolation and Boltzmann transport (38 atoms, 9 bands, 362 irreducible k-points): 8 s on 4 vCPUs (AMD EPYC).", "Together these used 38 vCPU-minutes."]}}